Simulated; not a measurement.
{"formula": "LiTcO4·3H2O", "space_group": "P6_3mc", "property": "orbital make-up of the electronic states", "method": {"name": "r²SCAN+rVV10, with Löwdin's projections of the states", "program": "our DFT code", "known_error": "In our tests on 61 crystals, our DFT code and VASP agreed within 0.05 eV on a centre and 1 point on a share nine times in ten, but another choice of orbitals often changes a share by 10 to 60% of itself, and typically moves a centre by 0.1 eV, or by 0.3 for an early metal's d and 0.7 for a metal's p."}, "notes": ["Our DFT code projects the states on free atoms' orbitals, made orthogonal by Löwdin's method, and our own script averages over energy, so counts and shares are approximate.", "A shell's centre is the mean energy of the middle 80% of its filled states, over all its element's atoms, and its marks are the means around their 10% and 90% points. Its count includes its share of the bonds, so a formally empty shell has one too.", "What a shell has below the lowest energy that is counted, as in the 2s bands of N, O and F, is left out, so its count can be short.", "Energies are from the valence-band top, and states are counted down to −12 eV. A shell may have gaps between its marks, so its centre is a mean and needn't be a level. Weight in a distant band can pull a mark far out, and the centre too.", "The shares of the highest filled and the lowest empty state are means over any states that are degenerate with them. Those within 0.3 eV can differ, since a flatter band nearby can outweigh that state.", "The rest of the states lies in shells that aren't named, such as most elements' outer s, or in no orbital, as between the atoms. Most metals' empty p shells aren't projected on, so their neighbours' counts and shares take in part of that weight.", "The remaining notes are on the crystal's structure and ground state.", "The gap in r²SCAN+rVV10 is typically 20 to 30% too narrow, by our tests."], "structure": {"cell": {"a": 7.782, "c": 5.3}, "sites": [["Li", "2a", 0, 0, 0], ["Tc", "2b", "1/3", "2/3", 0.2021], ["O", "2b", "1/3", "2/3", 0.8808], ["O", "6c", 0.1216, 0.8784, 0.7498], ["O", "6c", 0.454, 0.546, 0.3062], ["H", "12d", 0.0667, 0.3314, 0.7543]], "relaxed_in": "r²SCAN+rVV10", "starting_structure": "a calculated one from the Materials Project"}, "values": {"filled_shells": {"Tc 4d": {"electrons_per_atom": 4.2, "centre_eV": -4.06, "lower_mark_eV": -4.7, "upper_mark_eV": -3.5}, "O 2p": {"electrons_per_atom": 4.8, "centre_eV": -2.17, "lower_mark_eV": -5.7, "upper_mark_eV": -0.3}, "H 1s": {"electrons_per_atom": 0.3, "centre_eV": -6.0, "lower_mark_eV": -6.6, "upper_mark_eV": -3.3}}, "shares_within_0.3_eV_of_the_valence_band_top_percent": {"O 2p": 99, "the rest": 1}, "shares_within_0.3_eV_of_the_conduction_band_bottom_percent": {"Tc 4d": 48, "O 2p": 48, "H 1s": 1, "the rest": 2}, "shares_of_the_highest_filled_state_percent": {"O 2p": 99, "the rest": 1}, "shares_of_the_lowest_empty_state_percent": {"Tc 4d": 49, "O 2p": 47, "H 1s": 2, "the rest": 3}}, "ground_state": {"method": "r²SCAN+rVV10", "program": "our DFT code", "energy_above_hull_meV_per_atom": 0, "magnetic_order": "none"}, "run_times": {"this_property": ["Our DFT code, r²SCAN+rVV10 single point with density of states (30 atoms, 80 k-points, 891-point k-mesh for the density of states): 23 s on 16 vCPUs (AMD EPYC)."]}}